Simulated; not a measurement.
{"formula": "Ni4CoFeS8", "space_group": "F-43m", "property": "plasma frequency and Fermi velocity", "method": {"name": "r²SCAN", "program": "The DFT code and BoltzTraP2 26.3.1", "known_error": "In our tests on 28 metals, its plasma frequencies missed the measured ones by 13% in the median and were mostly too high, most of all in the magnets Fe and FeSn, at 1.7 and 2.6 times the measured."}, "notes": ["BoltzTraP2 interpolated the bands from 45 irreducible k-points. The sums over the Fermi surface are at 300 K, without spin–orbit coupling. The plasma frequency is Drude's, unscreened. All electrons are taken to have one mean free path λ, which isn't calculated. Correlations that make electrons heavier are left out.", "These are the figures of the magnetic order that is given, and can change much with that order.", "The remaining notes are on the crystal's structure and ground state.", "Without a U, r²SCAN can turn an insulating sulfide or selenide with moments into a metal, as r²SCAN did GaV₄S₈ in our tests, though most such metals had no gap in HSE06 either.", "r²SCAN can give a metal moments that are too large, or that the real one lacks, and can choose the wrong order."], "values": {"plasma_frequency_eV": 2.29, "rms_fermi_velocity_1e5_m_per_s": 2.31, "resistivity_times_mean_free_path_1e-16_ohm_m2": 23.4, "spin_polarisation_of_current_percent": -40}, "structure": {"cell": {"a": 9.57}, "sites": [["Ni", "16e", 0.6252, 0.6252, 0.6252], ["Co", "4a", 0, 0, 0], ["Fe", "4c", 0.25, 0.25, 0.25], ["S", "16e", 0.3838, 0.3838, 0.3838], ["S", "16e", 0.8669, 0.8669, 0.8669]], "relaxed_in": "r²SCAN", "starting_structure": "a calculated one from the Alexandria database"}, "ground_state": {"method": "r²SCAN", "program": "dft", "energy_above_hull_meV_per_atom": 25, "magnetic_order": "ferrimagnetic"}, "notes_on_the_results": {"notes": ["The mean plasma frequency is 1.25 eV for the majority spin and 1.92 eV for the minority spin, which add in squares. In these sums the two spins have 0.11 and 0.49 states per eV and atom, with root-mean-square velocities of 2.98 and 2.13 × 10⁵ m/s. With one relaxation time, the current's spin polarisation is 40%, in favour of the minority spin."]}, "run_times": {"this_property": ["r²SCAN single point with band energies, 3 runs (14 atoms, 432 k-points, spin-polarised): from 15 s (bands at 45 k-points) to 83 s (bands at 320 k-points) on 16 vCPUs (AMD EPYC), summing to 1.9 min.", "BoltzTraP2, band interpolation and Boltzmann transport, 2 runs (14 atoms, 9 bands): 3 s (20 irreducible k-points) and 3 s (45 irreducible k-points) on 4 vCPUs (AMD EPYC).", "Together these used 31 vCPU-minutes."]}}